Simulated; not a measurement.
{"formula": "Cs2InVI6", "space_group": "C2/m", "property": "refractive index and optical absorption", "method": {"name": "r²SCAN+U+rVV10 by independent particles, moved to HSE06's gap, without excitons, local fields, phonons or spin–orbit coupling", "program": "dft", "known_error": "We have no test on magnets, and in our tests on 54 other crystals with direct gaps over 1.2 eV, it missed the refractive index measured below the gap by 3% on average."}, "notes": ["Spin–orbit coupling, which is left out, narrows the band gap by an estimated 0.05 eV, and may move the onsets by as much.", "HSE06 can hold up moments and open a false gap in a compound that is really a metal, as many with one d electron or a mixed valence are.", "The onsets share the error of HSE06's gap. In our tests on 44 magnetic insulators of 3d metals, HSE06 missed the measured gap, mostly an edge of absorption, by 0.7 eV on average, and was usually too wide.", "The remaining notes are on the crystal's structure and ground state.", "In our tests on five chlorides and bromides, the gap in r²SCAN with a U was up to 1.5 eV too narrow.", "r²SCAN+U+rVV10 can choose the wrong magnetic order, or give one to a crystal that really has none.", "With a U, an order of the d orbitals can distort a crystal far more than it really does."], "caution": "Some of these results are doubtful; see the notes after them.", "structure": {"cell": {"a": 14.558, "b": 8.386, "c": 8.544, "beta": 125.51}, "sites": [["Cs", "4i", 0.2512, 0, 0.7501], ["In", "2a", 0, 0, 0], ["V", "2d", 0, 0.5, 0.5], ["I", "4i", 0.2671, 0, 0.2242], ["I", "8j", 0.0213, 0.2638, 0.2912]], "relaxed_in": "r²SCAN+U+rVV10 (U = 1 eV on V)", "starting_structure": "a calculated one from the Open Quantum Materials Database"}, "values": {"refractive_index_at_long_wavelengths": 2.45, "electronic_permittivity": 5.98, "refractive_index_at_589_nm": 3.42, "refractive_index_at_589_nm_by_polarisation": {"at 14° from c": 3.13, "along b": 3.5, "at 21° from a": 3.69}, "birefringence_at_long_wavelengths": 0.197, "birefringence_at_589_nm": 0.562, "abbe_number": null, "onset_of_direct_absorption_at_1_per_μm_eV": 1.12, "onset_above_band_gap_eV": 0.05, "onset_of_direct_absorption_at_10_per_μm_eV": 1.4, "direct_absorption_at_589_nm_per_μm": 12, "efficiency_of_an_ideal_solar_cell_0.5_μm_thick_by_direct_absorption_percent": 26.5}, "ground_state": {"method": "r²SCAN+U+rVV10", "program": "dft", "energy_above_hull_meV_per_atom": 107, "magnetic_order": "antiferromagnetic"}, "notes_on_the_results": {"notes": ["Every transition is moved up by 0.73 eV, which makes the least direct gap 1.09 eV, as in HSE06. That is also its band gap, to within 0.02 eV.", "The transition across r²SCAN+U+rVV10's least direct gap is weak: its Kane energy 2|p|²/m is 0.24 eV, as a mean over polarisations. The first transition at that point whose mean Kane energy is 1 eV or more lies 0.84 eV higher.", "Some polarisation reaches 1 per μm at 1.09 eV, and at 1.23 eV all of them do, a spread of 0.14 eV. The first polarisation lies at 12° from a and the last along b, 90° apart.", "Up to 8 eV, the mean ε₂, smoothed by 0.1 eV, has 5 peaks, of which the lowest in energy and the most prominent are 2.5 at 1.4 eV, 8.7 at 2.4 eV, 4.0 at 3.5 eV and 6.1 at 7.4 eV.", "Light of 589 nm lies above the direct gap, so the index there is the real part of a complex one, which we haven't tested and which can change fast with the wavelength. The mean index doesn't rise from 656 nm to 486, where it is 2.89 and 1.84, so it has no Abbe number.", "Sunlight (AM1.5G) offers 44.9 mA/cm² above the band gap of 1.07 eV, of which a film 500 nm thick on a mirror, with no reflection at its front, absorbs 37.3. With only the radiative loss of a perfect absorber with that gap, a film's efficiency would be 26.5%. That is as uncertain as the absorption near the edge.", "The shift exceeds the gap that it corrects, so the strength of the absorption near the edge is uncertain. Where that absorption is strong, the index is uncertain too, even at long wavelengths. In a magnet one shift for all transitions is crude, and those within an ion's own shell, which colour many such crystals, are missing. If p, d or f levels of I form a band edge, spin–orbit coupling mixes them, which can brighten a weak or forbidden transition, though not one that parity forbids, and can shrink the spread between polarisations.", "The remaining notes are on the crystal's structure and ground state.", "The crystal's relaxation began in space group Fm-3m with 10 atoms in the primitive cell, and didn't keep that symmetry.", "The ground state's band edges weren't searched for again with spin–orbit coupling, so its gap with that may be too wide."]}, "run_times": {"this_property": ["HSE06 single point with band energies (20 atoms, 15 k-points, bands at 5 k-points, spin-polarised): 2.5 min on 32 vCPUs (Intel Xeon).", "r²SCAN+U+rVV10 single point with independent-particle optics (20 atoms, 64 k-points, 296 bands, k·p interpolation between the k-points, spin-polarised): 4.3 min on 16 vCPUs (Intel Xeon).", "r²SCAN+U+rVV10 single point with independent-particle optics (20 atoms, 64 k-points, 1 k-point for the optics, 39 empty bands, spin-polarised): 2.6 min on 16 vCPUs (Intel Xeon).", "Together these used 3.2 vCPU-hours."]}}